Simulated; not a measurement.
{"material": "I4/mmm TiAl₃(101) on P6₃/mmc V₂GaC(0001)", "family": "joints between two conductors", "design": {"substrate": "V2GaC", "film": "TiAl3", "fit": 1}, "method": "One abrupt interface between two stoichiometric slabs in vacuum, at 0 K, with the film strained to the substrate. Each crystal was relaxed beforehand in r²SCAN+rVV10 in VASP. The learned potential PET-MAD ranked its faces and endings, and with D3 chose the arrangement, and but for a ferromagnet set the film's thinning and inner displacements and each slab's far face, which DFT holds as they are. r²SCAN+rVV10 in our DFT code (PAW, 480 eV, dipole correction) relaxed up to 6 Å on each side of the interface, and the same atoms of each slab alone, for up to three pairs of endings. The values are those of the pair with the highest work of separation less what its two cuts cost in the potential.", "check_against_measurements": {"summary": "The works were compared with published values for 30 pairs. The 6 pairs of solid elements, whose values rest on estimated surface energies, were 0.27 J/m² off (root mean square), but the 24 of a metal on a carbide, nitride or boride, mostly measured as liquid drops and then raised by 28% (the median by which the solid metals' calculated surface energies exceed their liquids' measured surface tensions), were 1.3 J/m² too high on average, and their differences hardly beat predicting none (1.15 against 1.26 J/m²). The work functions of 41 faces, nearly all of elements, were 0.31 eV off, and 0.11 eV too low on average. Works between other compounds, and the distance, are unchecked. About a fifth of the library was added after this comparison: most of its magnets, ordered alloys and semimetals, every crystal of over 24 atoms, and those with Pr, Nd or a noble gas.", "properties": {"work of separation": {"bar": "missed, with an error in a change of 1.18 J/m², against a bar of 0.45 and 1.44 for predicting no change", "least_change_taken_as_resolved": "1.45 J/m²"}, "contact potential": {"bar": "missed, with an error in a change of 0.41 eV, against a bar of 0.30 and 0.82 for predicting no change", "least_change_taken_as_resolved": "0.45 eV"}}}, "known_limit": "Where a line on other endings gives only their values, their warnings weren't printed. Such an ending may have a field, charge in its bands, next to no gap or rearranged atoms, as about half of those in a test of junctions did.", "warnings": ["Nothing tests whether the two crystals would react, or whether this interface could be grown. Other faces, endings or oxygen contents can give very different values."], "substrate": {"formula": "V2GaC", "space_group": "P6_3/mmc", "lattice_lengths_A": [2.912, 2.912, 12.758], "face": "(0001)", "cells_in_the_ending": 1, "outer_planes_before_relaxing": "V, C at 1.1 Å, V at 2.2 Å", "bare_work_function_eV": 4.87}, "film": {"formula": "TiAl3", "space_group": "I4/mmm", "lattice_lengths_A": [3.816, 3.816, 8.548], "face": "(101)", "cells_in_the_ending": 1, "outer_planes_before_relaxing": "Al, Ti at 0.9 Å, Al at 1.7 Å, Al at 2.6 Å", "bare_work_function_eV": 4.44}, "fit": "2 cells of TiAl₃(101) on 5 of V₂GaC(0001), with [11-1] along [1-100], in 36.7 Å² and 72 atoms; the film is strained by +4.4% and −1.5% in the plane and −0.5% along its normal", "values": {"work_of_separation_J_per_m2": 4.15, "shortest_distance_across_A": 2.48, "contact_potential_eV": -0.43}, "standard_errors": {"work_of_separation_J_per_m2": 0.13, "contact_potential_eV": 0.16, "shortest_distance_across_A": 0.03}, "definitions": {"work_of_separation_J_per_m2": "The energy to part the interface into two relaxed slabs, with the film still strained.", "shortest_distance_across_A": "The shortest distance between an atom of the substrate and one of the film.", "contact_potential_eV": "The film's work function less the substrate's, on the bare faces that join.", "standard_errors": "Rough allowances for tied endings, a field in a slab or charge in r²SCAN's bands. They aren't statistical, and leave out the method's own error."}, "search": ["the learned potential PET-MAD, with D3's dispersion, relaxed 64 placings of 4 pairs of endings, and has a work of separation of 4.54 J/m² for this one", "V₂GaC ends, before relaxing and in one cell of its face, in V, C at 1.1 Å, V at 2.2 Å", "TiAl₃ ends, before relaxing and in one cell of its face, in Al, Ti at 0.9 Å, Al at 1.7 Å, Al at 2.6 Å"], "other_endings": ["in the same DFT with TiAl₃ ending in Al, Al at 0.9 Å, Ti at 1.7 Å, Al at 2.6 Å, which ranks 0.26 J/m² behind: contact potential −0.75 eV and work of separation 3.89 J/m²", "in the same DFT with V₂GaC ending in Ga, V at 2.1 Å, which ranks 0.77 J/m² behind: contact potential +0.11 eV and work of separation 3.38 J/m²", "another pair of endings ties with the first, in this ranking or in the potential's alone, so its values could have come first"], "bonding": "shortest distance across 2.48 Å (Al–V, the film's atom first); contacts within 1.17 times their covalent radii and 0.7 Å of both atoms' shortest: Al–V 16.3 per nm² at 2.48–2.94 Å, Ti–V 10.9 per nm² at 2.78–3.04 Å", "structure": {"cell_A": [[0.0, 5.044, 0.0], [-7.28, -2.522, 0.0], [0.0, 0.0, 38.4]], "symbols": "Ga V C V Ga V C V Ga V C V Ga V C V Ga V C V Ga V C V Ga V C V Ga V C V Ga V C V Ga V C V Al Al Ti Al Al Al Ti Al Al Al Ti Al Al Al Ti Al Al Al Ti Al Al Al Ti Al Al Al Ti Al Al Al Ti Al", "substrate_atoms": 40, "positions_from_the_learned_potential_A": [[-5.82, 1.69, 6.59], [-4.37, 0.84, 8.68], [-5.83, 0.0, 9.78], [-5.83, 1.68, 10.88], [-4.39, 0.85, 12.97], [-5.85, 1.7, 15.09], [-5.84, 0.0, 16.21], [-4.38, 0.89, 17.21], [-2.91, 1.69, 6.59], [-1.46, 0.84, 8.68], [-2.91, 0.0, 9.78], [-2.91, 1.68, 10.88], [-1.44, 0.84, 12.97], [-2.9, 1.67, 15.03], [-2.93, 0.0, 16.1], [-1.53, 0.82, 17.29], [-4.37, -0.84, 6.59], [-2.91, 3.37, 8.68], [-4.37, 2.52, 9.78], [-4.37, -0.84, 10.88], [-2.9, 3.37, 12.97], [-4.4, -0.83, 15.05], [-4.37, 2.54, 16.13], [-2.9, 3.36, 17.18], [-7.28, -0.84, 6.59], [-5.82, -1.68, 8.68], [-0.0, 0.0, 9.78], [-0.0, 1.68, 10.88], [-5.84, -1.69, 12.97], [-7.26, -0.86, 15.11], [-7.26, -2.51, 16.25], [-5.74, -1.67, 17.36], [-1.46, 4.21, 6.59], [-0.0, 3.37, 8.68], [-1.46, 2.52, 9.78], [-1.46, 4.21, 10.88], [-7.28, 0.83, 12.98], [-1.42, 4.2, 15.08], [-1.44, 2.49, 16.17], [-0.01, 3.35, 17.35], [-5.76, 0.03, 31.81], [-6.97, -2.18, 31.08], [-4.38, 1.74, 30.25], [-5.43, -0.75, 29.31], [-6.49, 1.82, 28.49], [-0.29, 1.89, 27.63], [-4.97, 3.19, 26.77], [-6.02, 0.73, 25.9], [-7.09, -1.75, 25.04], [-4.51, 2.08, 24.19], [-5.55, -0.4, 23.34], [-6.58, 2.18, 22.46], [-0.38, 2.29, 21.65], [-5.09, -1.56, 20.74], [-2.49, 2.27, 19.79], [-0.01, 1.26, 19.27], [-2.12, 1.29, 31.81], [-3.33, -0.92, 31.08], [-0.74, 3.0, 30.25], [-1.79, 0.51, 29.31], [-2.85, 3.08, 28.49], [-3.93, 0.63, 27.63], [-1.33, 4.45, 26.77], [-2.38, 1.99, 25.9], [-3.45, -0.49, 25.04], [-0.88, 3.35, 24.2], [-1.92, 0.88, 23.33], [-2.96, 3.43, 22.45], [-4.02, 0.95, 21.62], [-1.41, -0.29, 20.78], [-6.0, 1.04, 19.78], [-3.49, -0.25, 19.21]], "relaxed_positions_A": [[-5.82, 1.69, 6.59], [-4.37, 0.84, 8.68], [-5.83, 0.0, 9.78], [-5.83, 1.68, 10.88], [-4.39, 0.85, 12.96], [-5.85, 1.68, 15.08], [-5.85, -0.01, 16.2], [-4.37, 0.88, 17.19], [-2.91, 1.69, 6.59], [-1.46, 0.84, 8.68], [-2.91, 0.0, 9.78], [-2.91, 1.68, 10.88], [-1.44, 0.83, 12.96], [-2.9, 1.68, 15.02], [-2.93, -0.0, 16.1], [-1.53, 0.82, 17.29], [-4.37, -0.84, 6.59], [-2.91, 3.37, 8.68], [-4.37, 2.52, 9.78], [-4.37, -0.84, 10.88], [-2.91, 3.37, 12.96], [-4.41, -0.84, 15.03], [-4.37, 2.54, 16.12], [-2.91, 3.35, 17.17], [-7.28, -0.84, 6.59], [-5.82, -1.68, 8.68], [-0.0, 0.0, 9.78], [-0.0, 1.68, 10.88], [-5.84, -1.7, 12.96], [-7.28, -0.86, 15.09], [-7.27, -2.53, 16.24], [-5.75, -1.69, 17.32], [-1.46, 4.21, 6.59], [0.0, 3.37, 8.68], [-1.46, 2.52, 9.78], [-1.46, 4.21, 10.88], [-7.27, 0.82, 12.97], [-1.43, 4.2, 15.06], [-1.45, 2.49, 16.16], [-0.02, 3.33, 17.32], [-5.73, 0.03, 31.87], [-6.95, -2.18, 31.14], [-4.36, 1.74, 30.31], [-5.41, -0.75, 29.37], [-6.47, 1.82, 28.55], [-0.26, 1.89, 27.69], [-4.94, 3.19, 26.84], [-6.0, 0.73, 25.96], [-7.06, -1.75, 25.1], [-4.49, 2.09, 24.23], [-5.53, -0.39, 23.36], [-6.57, 2.2, 22.49], [-0.37, 2.32, 21.64], [-5.1, -1.52, 20.78], [-2.5, 2.28, 19.73], [0.03, 1.29, 19.26], [-2.09, 1.29, 31.87], [-3.31, -0.92, 31.14], [-0.72, 3.0, 30.31], [-1.77, 0.51, 29.37], [-2.83, 3.08, 28.55], [-3.9, 0.63, 27.69], [-1.3, 4.46, 26.84], [-2.35, 1.99, 25.96], [-3.42, -0.49, 25.1], [-0.86, 3.36, 24.23], [-1.9, 0.89, 23.36], [-2.93, 3.45, 22.48], [-4.0, 0.98, 21.62], [-1.4, -0.25, 20.76], [-5.98, 1.1, 19.76], [-3.48, -0.25, 19.21]], "largest_force_eV_per_A": 0.022}, "run_times": ["structure search with the learned potential PET-MAD and D3 (72 atoms): 122 s on 16 vCPUs (AMD EPYC).", "r²SCAN+rVV10 relaxation of a slab in our DFT code, 7 runs (32 to 72 atoms): 26 to 95 s each on 16 vCPUs (AMD EPYC, Intel Xeon).", "r²SCAN+rVV10 single point of a slab in our DFT code, 7 runs (32 to 72 atoms): 36 to 221 s each on 16 vCPUs (AMD EPYC, Intel Xeon)."]}